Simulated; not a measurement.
{"formula": "Ca4Pt3", "space_group": "R-3m", "property": "plasma frequency and Fermi velocity", "method": {"name": "r²SCAN", "program": "The DFT code and BoltzTraP2 26.3.1", "known_error": "In our tests on 28 metals, its plasma frequencies missed the measured ones by 13% in the median and were mostly too high, most of all in the magnets Fe and FeSn, at 1.7 and 2.6 times the measured."}, "notes": ["BoltzTraP2 interpolated the bands from 968 irreducible k-points. The sums over the Fermi surface are at 300 K, without spin–orbit coupling. The plasma frequency is Drude's, unscreened. All electrons are taken to have one mean free path λ, which isn't calculated. Correlations that make electrons heavier are left out."], "structure": {"cell": {"a": 4.902, "c": 23.992}, "sites": [["Ca", "6c", 0, 0, 0.1246], ["Ca", "6c", 0, 0, 0.3748], ["Pt", "3a", 0, 0, 0], ["Pt", "6c", 0, 0, 0.25]], "relaxed_in": "r²SCAN", "starting_structure": "a calculated one from the Alexandria database"}, "values": {"plasma_frequency_eV": 2.97, "rms_fermi_velocity_1e5_m_per_s": 4.78, "resistivity_times_mean_free_path_1e-16_ohm_m2": 27.6, "lowest_plasma_frequency_eV": 2.85, "highest_plasma_frequency_eV": 3.02, "resistivity_times_mean_free_path_along_best_axis_1e-16_ohm_m2": 26.9, "resistivity_times_mean_free_path_along_worst_axis_1e-16_ohm_m2": 29.1}, "ground_state": {"method": "r²SCAN", "program": "dft", "energy_above_hull_meV_per_atom": 27, "magnetic_order": "none"}, "notes_on_the_results": {"notes": ["The plasma frequency is 3.02 eV in the ab plane and 2.85 along c, with a root mean square of 2.97. On their own k-mesh, these sums have 0.35 states per eV and atom at the Fermi level.", "The resistivity times λ is 26.9 × 10⁻¹⁶ Ω m² in the ab plane and 29.1 along c, with a harmonic mean of 27.6."]}, "run_times": {"this_property": ["r²SCAN single point with band energies, 2 runs (7 atoms, 256 k-points): 10 s (bands at 58 k-points) and 16 s (bands at 132 k-points) on 4 vCPUs (Intel Xeon).", "r²SCAN single point with band energies, 5 runs (7 atoms, 256 k-points): from 9 s (bands at 320 k-points) to 12 s (bands at 968 k-points) on 16 vCPUs (Intel Xeon), summing to 51 s.", "BoltzTraP2, band interpolation and Boltzmann transport, 4 runs (7 atoms, 3 bands): from 3 s (58 irreducible k-points) to 6 s (968 irreducible k-points) on 4 vCPUs (Intel Xeon), summing to 15 s.", "Together these used 16 vCPU-minutes."]}}